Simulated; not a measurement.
{"series": "The coherent twin boundary on (1 1 1) in diamond-cubic Si, by free carriers", "what_changes": "the free carriers", "about": "These values are gathered from the members' own records, and the series may have further members that aren't given here. A pair of members is compared in the methods that have both. The methods disagree on it if two put it in opposite orders, each by more than any stated margin, and it's otherwise too close to tell if one is within that margin. Signs are counted likewise. A percentage is null where the mean size is within the margin. Agreement between methods doesn't show that they're right.", "quantities": [{"quantity": "the fault's energy, in mJ/m²", "methods_and_checks": [{"for": ["10×10²⁰ free electrons per cm³", "2×10²⁰ free electrons per cm³", "2×10²⁰ free holes per cm³", "10×10²⁰ free holes per cm³"], "about": "r²SCAN relaxed a member in the DFT code, with plane waves and PAW, and any other functional is a single point on that structure, scaled to its own volume but for HSE06 and TASK. The carriers have a uniform background of opposite charge in place of dopants, in the neutral crystal's lattice. The smearing weakens their binding, and a deep level can draw only on the carriers of this short cell. Against measured intrinsic, I2 and single Shockley faults in 20 semiconductors, the median error was 10% (6 mJ/m²) in r²SCAN, 11% in HSE06, 18% in PBEsol and 29% in LDA. r²SCAN missed by a factor of 1.7 to 4.6 in ZnO, where it was low, and in GaN, InN, BeO, ZnS and ZnSe, where it was high. Other stackings' energies weren't checked. The effect of strain or of carriers hasn't been checked against measurements."}, {"for": ["none"], "about": "r²SCAN relaxed a member in the DFT code, with plane waves and PAW, and any other functional is a single point on that structure, scaled to its own volume but for HSE06 and TASK. Against measured intrinsic, I2 and single Shockley faults in 20 semiconductors, the median error was 10% (6 mJ/m²) in r²SCAN, 11% in HSE06, 18% in PBEsol and 29% in LDA. r²SCAN missed by a factor of 1.7 to 4.6 in ZnO, where it was low, and in GaN, InN, BeO, ZnS and ZnSe, where it was high. Other stackings' energies weren't checked."}], "members": [{"member": "10×10²⁰ free electrons per cm³", "note": "In HSE06 the DFT code warned of excitonic_instability. That is a numerical caution on a cell with little or no gap, and not a finding.", "r2SCAN": 31.6, "HSE06": 30.8, "PBEsol": 19.8, "LDA": 20.5}, {"member": "2×10²⁰ free electrons per cm³", "note": "In HSE06 the DFT code warned of excitonic_instability. That is a numerical caution on a cell with little or no gap, and not a finding.", "r2SCAN": 21.7, "HSE06": 21.9, "PBEsol": 9.6, "LDA": 10.0}, {"member": "none", "r2SCAN": 18.8, "HSE06": 19.0, "PBEsol": 6.8, "LDA": 7.0}, {"member": "2×10²⁰ free holes per cm³", "note": "In HSE06 the DFT code warned of excitonic_instability. That is a numerical caution on a cell with little or no gap, and not a finding.", "r2SCAN": 17.6, "HSE06": 17.9, "PBEsol": 5.7, "LDA": 5.9}, {"member": "10×10²⁰ free holes per cm³", "note": "In HSE06 the DFT code warned of excitonic_instability. That is a numerical caution on a cell with little or no gap, and not a finding.", "r2SCAN": 15.8, "HSE06": 15.4, "PBEsol": 4.2, "LDA": 4.3}], "agreement": {"margin": 2.0, "all methods": {"on_each_member's_sign": {"agree": 5, "disagree": 0}, "on_each_pair's_order": {"agree": 8, "disagree": 0, "too_close_to_tell": 2}}, "HSE06 against r2SCAN": {"on_each_member's_sign": {"agree": 5, "disagree": 0}, "on_each_pair's_order": {"agree": 8, "disagree": 0, "too_close_to_tell": 2}, "mean_difference": -0.1, "mean_absolute_difference_as_percent_of_the_mean_size": 1.8, "mean_absolute_difference_in_changes_between_members_as_percent_of_their_mean_size": 7.8}, "PBEsol against r2SCAN": {"on_each_member's_sign": {"agree": 5, "disagree": 0}, "on_each_pair's_order": {"agree": 8, "disagree": 0, "too_close_to_tell": 2}, "mean_difference": -11.9, "mean_absolute_difference_as_percent_of_the_mean_size": 56.3, "mean_absolute_difference_in_changes_between_members_as_percent_of_their_mean_size": 3.4}, "LDA against r2SCAN": {"on_each_member's_sign": {"agree": 5, "disagree": 0}, "on_each_pair's_order": {"agree": 8, "disagree": 0, "too_close_to_tell": 2}, "mean_difference": -11.6, "mean_absolute_difference_as_percent_of_the_mean_size": 54.8, "mean_absolute_difference_in_changes_between_members_as_percent_of_their_mean_size": 4.5}}}]}